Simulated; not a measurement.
{"formula": "HgPbP14", "space_group": "Pnma", "property": "point defect", "of": {"defect": "interstitial H"}, "method": {"name": "HSE06 supercell at one k-point, with the atoms held where r²SCAN left them after a search in PBEsol, and corrected for its size", "program": "VASP 6.6.1, with our DFT code for the band gap and the permittivities, and pydefect 0.10.1 for the correction"}, "notes": ["Charges from +1 to −1 were calculated, in a supercell of 64 atoms whose images lie 9.9 Å apart. There, at one mean-value k-point, away from Γ, VASP relaxed eleven defect structures with PBEsol, and then, with r²SCAN, the best at each charge that the defect held. A relaxation stops, often at its first step in the second functional, once it is predicted to gain under 4 meV more in the first or 8 meV in the second, and that gain is counted. One that runs out of steps may have up to 50 meV left. The size correction (after Kumagai and Oba) uses a static permittivity of 11.0 to 18.9 by axis.", "Only its likeliest places were calculated, so a lower one may have been missed. Only the nearest neighbours are listed, so longer bonds may be left out."], "caution": "The crystal's structure or ground state is in some doubt; see the notes after the results.", "structure": {"cell": {"a": 13.229, "b": 9.874, "c": 11.041}, "sites": [["Hg", "4c", 0.1851, 0.25, -0.0004], ["Pb", "4c", 0.3256, 0.25, 0.5917], ["P", "4c", 0.0279, 0.25, 0.8395], ["P", "4c", 0.0887, 0.25, 0.3936], ["P", "4c", 0.3276, 0.25, 0.8464], ["P", "4c", 0.4502, 0.25, 0.2233], ["P", "8d", 0.0249, 0.5766, 0.8472], ["P", "8d", 0.0799, 0.5784, 0.4107], ["P", "8d", 0.0598, 0.0831, 0.7128], ["P", "8d", 0.1387, 0.0484, 0.1357], ["P", "8d", 0.1788, 0.0771, 0.326]], "relaxed_in": "r²SCAN", "starting_structure": "a measured one from the Crystallography Open Database"}, "values": {"host_band_gap_eV": 2.04, "stable_charges": [1, -1], "transition_levels": [{"charges": "+1/-1", "above_valence_band_eV": 1.45, "below_conduction_band_eV": 0.59}]}, "ground_state": {"method": "r²SCAN", "program": "our DFT code", "energy_above_hull_meV_per_atom": 0, "magnetic_order": "none"}, "notes_on_the_results": {"notes": ["VASP then ran HSE06 on three of the defect's structures and on the perfect cell, with the atoms held. Those are the states that were stable in r²SCAN or might become so, and the hybrid hasn't tested any other charge. The valence-band top is the perfect cell's highest level, moved by r²SCAN's step from its k-point to the true top, and the gap of 2.0 eV is HSE06's by our DFT code. These values leave out spin–orbit coupling, which narrows the ground state's gap by 0.03 eV.", "As the Fermi level rises through the gap, the defect's charge goes from +1 to −1. (+1/−1) lies 1.45 eV above the valence-band top and 0.59 eV below the conduction-band bottom. It takes more than one electron at once (negative U), and there the charge 0 lies 0.29 eV higher.", "Counting from the valence-band top, the study from r²SCAN's energies, in the same gap, has (+1/−1) at 1.43 eV.", "At a charge of +1, it has 1 P at 1.42 Å. At a charge of −1, it has 1 P at 1.47 Å.", "The remaining notes are on the crystal's structure and ground state.", "The crystal's relaxation moved far from the starting structure.", "Its volume ends 6% larger than in the measured structure from which it began, which is beyond the usual error.", "Spin–orbit coupling narrows the gap in r²SCAN little, if at all. In our tests on such compounds of Pb, Bi or Po, that gap was typically 20 to 30% narrower than HSE06's, which may itself be too wide."], "on_the_method": {"known_error": "This sort of defect wasn't checked systematically, but donors' levels deeper than 0.1 eV were 0.3 eV from measured ones on average, and anion vacancies' 0.5 eV."}}, "run_times": {"this_property": ["Our DFT code, r²SCAN single point (64 atoms, 8 k-points): 16 s on 16 vCPUs (AMD EPYC).", "Our DFT code, HSE06 single point with band energies (64 atoms, 4 k-points, bands at 2 k-points): 8.0 min on 32 vCPUs (AMD EPYC).", "Our DFT code, r²SCAN single point with band energies (64 atoms, 3×3×3 k-mesh, bands at 4 k-points): 22 s on 16 vCPUs (AMD EPYC).", "Our DFT code, r²SCAN DFPT Γ-point phonons, permittivity and Born charges with their ground state (64 atoms, 18 k-points, further k-points of its own for the field's response): 14 min on 16 vCPUs (AMD EPYC).", "pydefect, finite-size charge corrections, 13 runs: 2 to 3 s each on 4 vCPUs (AMD EPYC), summing to 29 s.", "Its runs, timed or not, include those on the perfect crystal, and the semilocal search for the defect's structures."]}}